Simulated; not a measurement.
{"formula": "GaAl2Te3", "space_group": "C2/m", "property": "spin–orbit splittings at the band edges", "method": {"name": "r²SCAN with spin–orbit coupling", "program": "dft", "known_error": "In our tests on 11 semiconductors with no atom heavier than tellurium, r²SCAN's split-off energies were typically 5% under the measured ones (in Carrier and Wei, arXiv:cond-mat/0403409), while its gaps are usually too narrow, and its spin splittings have had only one test against measurement (Sakano et al., arXiv:1205.3005)."}, "notes": ["The bands, and so the gap, were made self-consistent with spin–orbit coupling, with no atom moved.", "The crystal has an inversion, which with time reversal keeps every level twofold, so no band's spins are split.", "Coordinates of k are in the reciprocal axes of the conventional cell.", "The remaining notes are on the crystal's structure and ground state.", "The gap in r²SCAN+rVV10 is typically 20 to 30% too narrow, by our tests."], "caution": "The crystal's structure or ground state is in some doubt; see the notes after the results.", "values": {"r²SCAN_gap_without_the_coupling_eV": 1.59, "r²SCAN_gap_with_the_coupling_eV": 1.54, "valence_top_at": "near k = (0.79, 0, 0)", "conduction_bottom_at": "near k = (0.65, 0, 0.23)", "valence_spin_splitting_meV": 0, "valence_spin_splitting_coefficient_α_eV_Å": 0, "conduction_spin_splitting_meV": 0, "conduction_spin_splitting_coefficient_α_eV_Å": 0}, "structure": {"cell": {"a": 17.944, "b": 4.093, "c": 10.714, "beta": 107.78}, "sites": [["Ga", "4i", 0.0635, 0, 0.0833], ["Al", "4i", 0.2565, 0, 0.6974], ["Al", "4i", 0.3602, 0, 0.5807], ["Te", "4i", 0.0433, 0, 0.3218], ["Te", "4i", 0.3425, 0, 0.3251], ["Te", "4i", 0.3469, 0, 0.9466]], "relaxed_in": "r²SCAN+rVV10", "starting_structure": "a calculated one from the Open Quantum Materials Database"}, "ground_state": {"method": "r²SCAN+rVV10", "program": "dft", "energy_above_hull_meV_per_atom": 10, "magnetic_order": "none"}, "notes_on_the_results": {"notes": ["Without the coupling, neither edge is a threefold level that lies clear of the other bands, so no split-off energy is given.", "The remaining notes are on the crystal's structure and ground state.", "Another structure of this formula, one from OQMD in space group C2/m too but with its atoms arranged differently, lies 10 meV per atom below the crystal."]}, "run_times": {"this_property": ["r²SCAN single point, 2 runs (12 atoms): 9 s (36 k-points) and 30 s (108 k-points) on 4 vCPUs.", "r²SCAN single point with band energies, 3 runs (12 atoms, 36 k-points): from 8 s (bands at 63 k-points) to 9 s (bands at 59 k-points) on 16 vCPUs (AMD EPYC), summing to 26 s.", "r²SCAN single point with band energies (12 atoms, 36 k-points, bands at 11 k-points): 15 s on 4 vCPUs (AMD EPYC).", "r²SCAN+SOC single point with band energies (12 atoms, 36 k-points, with a search for the band edges over many further k-points): 14 s on 16 vCPUs (AMD EPYC).", "Together these used 14 vCPU-minutes."]}}